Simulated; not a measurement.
{"formula": "La6Co13Tl", "space_group": "I4/mcm", "property": "relaxed structure and formation energy", "method": {"name": "r²SCAN", "program": "dft", "known_error": "On magnetic metals in our tests, it missed measured formation enthalpies by 0.08 eV per atom and volumes by 2% on average. Its competing phases and elements may have used any of our builds. Put on one zero, their energies agreed within 0.13 meV per atom in nine of ten, but about one magnetic run in fifty ended in another state."}, "notes": ["A learned potential took the relaxation's first steps, and DFT finished it. No distortion of lower symmetry was looked for, except any that an order of spins or orbitals brings, so the crystal may be unstable against one.", "The values with spin–orbit coupling rest on a further run, with no atom moved and the spins started along c. All the others leave it out.", "The hull is built from a list of measured and predicted phases of these elements, in the same method. Most of those were relaxed by a learned potential and then loosely by DFT, which in a few left the potential's cell as it was.", "In our tests the cohesive energies of 22 transition metals missed by 0.4 eV per atom on average, and a compound carries its elements' errors in proportion.", "Without spin–orbit coupling, which lowers free atoms of Tl, Pb, Bi and Po, the cohesive energy is too high.", "The states at the Fermi level are averaged over about 0.1 eV.", "A label such as La1 counts that element's sites, in the structure's order.", "The formation energy is relative to double hcp La, ferromagnetic fcc Co (lower in r²SCAN than its usual form) and hcp Tl.", "Our list of phases has no other structure of this formula, so none was compared.", "r²SCAN puts the magnetic metals Cr, Fe and Co too low in energy beside many of their compounds, so one that has been made can seem unstable, most of all where that element is among its competing phases. In our tests, the formation energies of CoSb, Co₂P, Zr₂Co, HfCo₂, FeGe, FeSi and Cr₃Si lay about 0.1 to 0.2 eV per atom above measured ones, but those of Pt's alloys with Cr or Fe (CrPt₃, FePt, FePt₃ and Fe₃Pt) lay about as far below.", "r²SCAN can give a metal moments that are too large, or that the real one lacks, and can choose the wrong order."], "values": {"formation_energy_eV_per_atom": -0.082, "energy_above_hull_meV_per_atom": 15, "cohesive_energy_eV_per_atom": 4.44, "band_gap_eV": 0.0, "states_at_fermi_level_per_eV_per_atom": 0.68, "unenhanced_sommerfeld_coefficient_mJ_per_K2_per_mol_of_atoms": 1.6, "density_g_per_cm3": 7.86, "volume_Å3_per_atom": 19.06, "magnetic_order": "ferromagnetic", "kind_of_order_is_decided_in_this_method": true, "net_moment_μB_per_formula_unit": 20.5, "formation_energy_with_spin_orbit_eV_per_atom": -0.091, "band_gap_with_spin_orbit_eV": 0.0, "states_at_fermi_level_with_spin_orbit_per_eV_per_atom": 0.69, "dimensions_of_bonding": 3, "is_polar": false, "nearest_neighbours_Å": {"Co–Co": 2.36, "La–Co": 3.05, "La–Tl": 3.41}, "neighbours": {"La1": "12 Co (4 at 3.05, 4 at 3.14 and 4 at 3.23 Å), 4 La at 3.55 Å and 1 Tl at 3.56 Å", "La2": "4 Co (1 at 3.12, 2 at 3.20 and 1 at 3.49 Å), 2 Tl at 3.41 Å and 4 La (1 at 3.54, 2 at 3.55 and 1 at 3.87 Å)", "Co1": "12 Co (4 at 2.36, 4 at 2.41 and 4 at 2.42 Å) [icosahedron]", "Co2": "10 Co at 2.36 to 2.54 Å and 2 La at 3.05 Å", "Co3": "7 Co at 2.42 to 2.54 Å and 5 La (2 at 3.20, 2 at 3.23 and 1 at 3.49 Å) [icosahedron]", "Co4": "9 Co at 2.41 to 2.64 Å and 3 La (1 at 3.12 and 2 at 3.14 Å) [icosahedron]", "Tl": "10 La (8 at 3.41 and 2 at 3.56 Å)"}, "lowest_mixture_of_other_formulas": [{"formula": "LaCo3", "space_group": "R-3m", "share_of_atoms": 0.613, "formation_energy_eV_per_atom": -0.036, "structure_is_from": "Alexandria"}, {"formula": "La8CoTl3", "space_group": "P6_3mc", "share_of_atoms": 0.2, "formation_energy_eV_per_atom": -0.362, "structure_is_by_analogy": true}, {"formula": "LaCo13", "space_group": "Fm-3c", "share_of_atoms": 0.187, "formation_energy_eV_per_atom": -0.012, "structure_is_from": "the Materials Project"}], "energy_above_that_mixture_meV_per_atom": 15}, "structure": {"cell": {"a": 7.926, "c": 24.272}, "sites": [["La", "8f", 0, 0, 0.1033], ["La", "16l", 0.1581, 0.6581, 0.1824], ["Co", "4d", 0, 0.5, 0], ["Co", "16k", 0.0641, 0.2091, 0], ["Co", "16l", 0.112, 0.612, 0.4145], ["Co", "16l", 0.1794, 0.6794, 0.0544], ["Tl", "4a", 0, 0, 0.25]], "relaxed_in": "r²SCAN", "before_relaxation": {"source": "a calculated one from the Materials Project", "space_group": "I4/mcm", "cell": {"a": 8.074, "c": 23.39}, "sites": [["La", "8f", 0, 0, 0.0987], ["La", "16l", 0.1622, 0.6622, 0.1773], ["Co", "4d", 0, 0.5, 0], ["Co", "16k", 0.0647, 0.2138, 0], ["Co", "16l", 0.1133, 0.6133, 0.4124], ["Co", "16l", 0.1765, 0.6765, 0.0549], ["Tl", "4a", 0, 0, 0.25]]}}, "notes_on_the_results": {"notes": ["The relaxed crystal is itself among the listed phases, one from the Materials Project, and the Materials Project or the COD lists a sample in its space group."]}, "run_times": {"relaxation_and_ground_state": ["The learned potential PET-OMat, first guess at the structure, which DFT may not use (40 atoms): 9 s on 4 vCPUs (Intel Xeon).", "r²SCAN single point (40 atoms, 16 k-points, spin-polarised): 85 s on 4 vCPUs (Intel Xeon).", "r²SCAN single point, 32 runs: from 14 s (40 atoms, 75 k-points, light settings) to 4.4 min (80 atoms, 64 k-points, spin-polarised) on 16 vCPUs, summing to 48 min.", "r²SCAN single point (40 atoms, 75 k-points, spin-polarised, light settings): 1.7 min on 32 vCPUs (AMD EPYC).", "r²SCAN relaxation, 4 runs (spin-polarised): from 1.9 min (40 atoms, 75 k-points, 8 steps) to 6.1 min (80 atoms, 32 k-points, 5 steps) on 16 vCPUs (Intel Xeon), summing to 16 min.", "r²SCAN single point, with its SCF unconverged (40 atoms, 75 k-points, spin-polarised, light settings): 6.8 min on 16 vCPUs (AMD EPYC).", "r²SCAN single point (40 atoms, 75 k-points, spin-polarised, light settings): 16 min on 32 vCPUs (Intel Xeon).", "r²SCAN single point with band energies (40 atoms, 128 k-points, bands at 38 k-points, spin-polarised): 3.0 min on 16 vCPUs (Intel Xeon).", "r²SCAN single point with density of states (40 atoms, 32 k-points, 256-point k-mesh for the density of states, spin-polarised): 54 s on 16 vCPUs (Intel Xeon).", "r²SCAN+SOC single point with density of states (40 atoms, 32 k-points, 256-point k-mesh for the density of states): 7.1 min on 16 vCPUs (Intel Xeon).", "Together these used 31 vCPU-hours."]}}